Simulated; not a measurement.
{"formula": "ScPd3Ga3", "space_group": "R-3", "property": "plasma frequency and Fermi velocity", "method": {"name": "r²SCAN", "program": "The DFT code and BoltzTraP2 26.3.1", "known_error": "In our tests on 28 metals, its plasma frequencies missed the measured ones by 13% in the median and were mostly too high, most of all in the magnets Fe and FeSn, at 1.7 and 2.6 times the measured."}, "notes": ["BoltzTraP2 interpolated the bands from 464 irreducible k-points. The sums over the Fermi surface are at 300 K, without spin–orbit coupling. The plasma frequency is Drude's, unscreened. All electrons are taken to have one mean free path λ, which isn't calculated. Correlations that make electrons heavier are left out."], "structure": {"cell": {"a": 6.769, "c": 17.444}, "sites": [["Sc", "6c", 0, 0, 0.1618], ["Pd", "18f", 0.0079, 0.253, 0.5661], ["Ga", "18f", 0.0187, 0.4092, 0.3791]], "relaxed_in": "r²SCAN", "starting_structure": "a calculated one from the Alexandria database"}, "values": {"plasma_frequency_eV": 3.01, "rms_fermi_velocity_1e5_m_per_s": 4.46, "resistivity_times_mean_free_path_1e-16_ohm_m2": 26.1, "lowest_plasma_frequency_eV": 2.93, "highest_plasma_frequency_eV": 3.04, "resistivity_times_mean_free_path_along_best_axis_1e-16_ohm_m2": 24.7, "resistivity_times_mean_free_path_along_worst_axis_1e-16_ohm_m2": 29.4}, "ground_state": {"method": "r²SCAN", "program": "dft", "energy_above_hull_meV_per_atom": 97, "magnetic_order": "none"}, "notes_on_the_results": {"notes": ["The plasma frequency is 3.04 eV in the ab plane and 2.93 along c, with a root mean square of 3.01. On their own k-mesh, these sums have 0.29 states per eV and atom at the Fermi level.", "The resistivity times λ is 24.7 × 10⁻¹⁶ Ω m² in the ab plane and 29.4 along c, with a harmonic mean of 26.1."]}, "run_times": {"this_property": ["r²SCAN single point with band energies, 5 runs (14 atoms, 6×6×6 k-mesh): from 12 s (bands at 60 k-points) to 57 s (bands at 320 k-points) on 16 vCPUs (Intel Xeon), summing to 2.8 min.", "BoltzTraP2, band interpolation and Boltzmann transport, 3 runs (14 atoms, 4 bands): from 3 s (60 irreducible k-points) to 5 s (464 irreducible k-points) on 4 vCPUs (Intel Xeon), summing to 11 s.", "Together these used 46 vCPU-minutes."]}}